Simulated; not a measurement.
{"formula": "Ba2MgAsP", "space_group": "Cmc2_1", "property": "relaxed structure and formation energy", "method": {"name": "r²SCAN+rVV10", "program": "dft"}, "notes": ["A learned potential took the relaxation's first steps, and DFT finished it. No distortion of lower symmetry was looked for, except any that an order of spins or orbitals brings, so the crystal may be unstable against one.", "The hull is built from a list of measured and predicted phases of these elements, in the same method. Most of those were relaxed by a learned potential and then loosely by DFT, which in a few left the potential's cell as it was.", "A label such as Ba1 counts that element's sites, in the structure's order.", "The formation energy is relative to bcc Ba, hcp Mg, grey As and black P (measured enthalpies usually start from red P or else from white P, which lies higher).", "Our list of phases has no other structure of this formula, so none was compared.", "The gap in r²SCAN+rVV10 is typically 20 to 30% too narrow, by our tests."], "structure": {"cell": {"a": 4.539, "b": 17.186, "c": 7.99}, "sites": [["Ba", "4a", 0, 0.0417, 0], ["Ba", "4a", 0, 0.2008, 0.3191], ["Mg", "4a", 0, 0.4087, 0.1383], ["As", "4a", 0, 0.1686, 0.7116], ["P", "4a", 0, 0.4466, 0.8044]], "relaxed_in": "r²SCAN+rVV10", "before_relaxation": {"source": "a calculated one, made by putting other elements into a structure from the Materials Project or the Crystallography Open Database and relaxing it with the learned potential PET-OMat", "space_group": "Cmc2_1", "cell": {"a": 4.581, "b": 17.391, "c": 8.089}, "sites": [["Ba", "4a", 0, 0.0409, 0], ["Ba", "4a", 0, 0.2016, 0.3281], ["Mg", "4a", 0, 0.4091, 0.1408], ["As", "4a", 0, 0.1693, 0.7168], ["P", "4a", 0, 0.4459, 0.8065]]}}, "values": {"formation_energy_eV_per_atom": -1.235, "energy_above_hull_meV_per_atom": 9, "cohesive_energy_eV_per_atom": 3.81, "band_gap_eV": 1.25, "gap_is_direct": false, "least_direct_gap_eV": 1.5, "density_g_per_cm3": 4.32, "volume_Å3_per_atom": 31.16, "magnetic_order": "none", "dimensions_of_bonding": 3, "is_polar": true, "nearest_neighbours_Å": {"Mg–As": 2.69, "Mg–P": 2.75, "Ba–As": 3.17}, "neighbours": {"Ba1": "1 As at 3.17 Å and 4 P (2 at 3.20 and 2 at 3.33 Å) [distorted BaAsP₄ square pyramid; 1 more As at 3.99 Å]", "Ba2": "3 As (1 at 3.18 and 2 at 3.31 Å) and 2 P at 3.40 Å [distorted BaAs₃P₂ square pyramid]", "Mg": "2 As at 2.69 Å and 2 P at 2.75 and 2.82 Å [MgAs₂P₂ tetrahedron, angles 104 to 115°]", "As": "2 Mg at 2.69 Å (115° apart) and 4 Ba (1 at 3.17, 1 at 3.18 and 2 at 3.31 Å)", "P": "2 Mg at 2.75 and 2.82 Å (132° apart) and 6 Ba (2 at 3.20, 2 at 3.33 and 2 at 3.40 Å)"}, "shortest_distances_of_other_pairs_Å": {"Ba–Mg": 3.41, "Ba–Ba": 3.74}, "lowest_mixture_of_other_formulas": [{"formula": "Ba2MgAs2", "space_group": "Ibam", "share_of_atoms": 0.5, "formation_energy_eV_per_atom": -1.275, "structure_is_by_analogy": true}, {"formula": "Ba2MgP2", "space_group": "Ibam", "share_of_atoms": 0.5, "formation_energy_eV_per_atom": -1.214, "structure_is_from": "our own calculations"}], "energy_above_that_mixture_meV_per_atom": 9}, "notes_on_the_results": {"notes": ["Through its 1 As and 4 P, Ba1 shares edges with 6 Ba and 4 Mg, and corners with 11 Ba (Ba–As/P–Ba 106 to 147°) and 2 Mg. Through its 3 As and 2 P, Ba2 shares edges with 4 Ba and 3 Mg, and corners with 11 Ba (Ba–As/P–Ba 98 to 147°) and 4 Mg. Through its 2 As and 2 P, Mg shares edges with 7 Ba, and corners with 6 Ba and 4 Mg (Mg–As/P–Mg 115 to 132°).", "No moments survive from a start with parallel spins.", "The band gap is indirect, from Γ to the zone-boundary point k = (0, 1, 0). The least direct gap lies at the zone-boundary point k = (0, 1, 0). Here k is in the reciprocal axes of the conventional cell."], "on_the_method": {"known_error": "On compounds with a large volume per atom in our tests, it missed measured formation enthalpies by 0.06 eV per atom and volumes by 1.7% on average. Its competing phases and elements may have used any of our builds. Put on one zero, their energies agreed within 0.13 meV per atom in nine of ten, but about one magnetic run in fifty ended in another state."}}, "run_times": {"relaxation_and_ground_state": ["The learned potential PET-MAD, first guess at the structure, which DFT may not use (10 atoms): 12 s on 4 vCPUs (Intel Xeon).", "r²SCAN+rVV10 single point, 2 runs (10 atoms): 19 s (36 k-points, spin-polarised) and 19 s (144 k-points) on 4 vCPUs (AMD EPYC).", "r²SCAN+rVV10 relaxation (10 atoms, 36 k-points, 5 steps): 19 s on 4 vCPUs (AMD EPYC).", "r²SCAN+rVV10 single point with band energies (10 atoms, 45 k-points, bands at 62 k-points): 12 s on 16 vCPUs (AMD EPYC).", "r²SCAN+rVV10 single point with band energies (10 atoms, 45 k-points, bands at 18 k-points): 13 s on 4 vCPUs (AMD EPYC).", "Together these used 8.7 vCPU-minutes."]}}